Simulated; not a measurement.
{"molecule": "B(NH2)(NHtBu)2", "what": "The cross section and rate for the ionisation of aminobis(tert-butylamino)borane by electrons, with its polarisability, in the gas", "formula": "C8H22BN3", "ligands": {"NH2": "amido", "NHtBu": "tert-butylamido"}, "about": "Each species is calculated as one molecule in vacuum, in its lowest form found. Molecules are chosen to fill series, and some have never been made.", "series": ["The ions of M(NH2)(NHtBu)2, in the gas", "The ions of B(NH2)X2, in the gas"], "method": {"structure": "The lowest form found of the neutral, a singlet, from starts that the learned potential OrbMol-v2 proposed. It was relaxed in ωB97X-D3(BJ), in PySCF.", "cross_section": "The binary-encounter-Bethe (BEB) model of Kim and Rudd (Phys. Rev. A 50, 3954), a formula with no fitted constant, on the binding and kinetic energies of Hartree–Fock orbitals from PySCF 2.15.1. Those are in def2-TZVP. The level with the largest share (99%) of the orbital that ωB97X-D3(BJ)'s ion lacks is moved to ωB97M-V's vertical ionisation energy, as is any that lies above that, and the others keep Hartree–Fock's energies, which are often too deep. The rates depend strongly on those levels, so they're rougher than the peak. It's the total over all the ions that a collision gives, but leaves out excitation followed by autoionisation. Orbitals of like energies are listed together.", "on_G₀W₀'s_levels": "The same sum, on ωB97X-D3(BJ)'s orbitals in that basis, with their binding energies from PySCF's G₀W₀ (density-fitted, by analytic continuation), and with no level moved. Each estimates a band of the photoelectron spectrum, without spin–orbit coupling, though beyond about 20 eV a real band often breaks up into satellites. Levels that DFT puts deeper than 40 eV only keep DFT's energies, and are marked so. A level's make-up is Löwdin's, in the free atoms' orbitals.", "dipole_and_polarisability": "ωB97M-V without its VV10 term, in PySCF, with all electrons in x2c-TZVPPall and diffuse functions. The polarisability is the electronic part alone, from the dipole in small static fields."}, "checks_against_measurements": ["On 13 measured peak cross sections of main-group molecules (etchants, CO2 and halides of Si, Ga, Ge and Sn), BEB on Hartree–Fock's levels is off by a mean of 1.54 Å² (20.6%), and it misses the limits that were set beforehand (20% in values, 50% in their differences, and 85% of those with the right sign). Its mean signed error is -9.8%, and its largest is 3.71 Å². Its differences between related molecules are 38% off, and 10 of the 11 that are clearly not zero have the right sign. On those 13, BEB on G₀W₀'s levels is off by 22.7%, and misses the limits too. On 7 more (alcohols, oxides of nitrogen and C2H2), which are too few to judge, the two are off by 12.5% and 20.6%, or 16.1% and 19.5% with a rough value for SiMe4.", "The rates, and the cross sections away from the peak, aren't checked.", "On 240 measured photoelectron bands up to 20 eV, of 50 small closed-shell molecules with no metal (matched in order), G₀W₀ is off by a mean of 0.24 eV (1.6%) and at most 1.0 eV, which passes the limit of 3% that was set beforehand. On 58 measured first bands of closed shells, many with heavy atoms, G₀W₀ is off by a mean of 0.15 eV (1.3%) and at most 0.5 eV, which passes the limit of 3% that was set beforehand. Radicals' aren't checked.", "On 16 measured polarisabilities (of hydrides, halides, three metallocenes and OsO4), ωB97M-V is off by a mean of 0.31 Å³ (3.6%), which passes the limit of 6% that was set beforehand, as do its trends. It had no case like this one, so this counts as unchecked."], "vertical_ionisation_energy_eV": {"ωB97M-V": 7.97, "PBE0-D3(BJ)": 7.64, "r²SCAN-D4": 7.44, "B2GP-PLYP-D3(BJ)": 7.9}, "Hartree–Fock_orbitals_[binding_eV,kinetic_eV,electrons]": [[9.3, 45.4, 2, "moved to the ionisation energy"], [9.7, 43.9, 2], [11.8, 36.6, 2], [12.3, 37.1, 4], [13.0, 33.1, 4], [13.4, 38.1, 2], [13.7, 36.9, 2], [13.8, 28.4, 4], [14.2, 30.3, 4], [14.7, 26.8, 4], [15.3, 29.6, 2], [15.6, 29.0, 2], [16.1, 34.8, 2], [16.4, 27.0, 4], [16.6, 31.5, 4], [17.6, 32.4, 2], [18.2, 33.2, 2], [19.0, 36.7, 2], [20.7, 37.8, 4], [25.2, 34.6, 8], [27.9, 41.4, 4], [30.5, 49.0, 2], [31.8, 44.4, 2], [32.6, 44.5, 2], [206.3, 296.6, 2], [305.4, 435.9, 16], [422.1, 601.7, 6]], "BEB_cross_section_Å²": {"8 eV": 0.00425, "10 eV": 0.4, "12 eV": 0.997, "15 eV": 3.13, "20 eV": 9.32, "30 eV": 19.0, "50 eV": 27.6, "70 eV": 29.6, "100 eV": 29.0, "200 eV": 23.2, "500 eV": 13.7, "1000 eV": 8.3}, "its_peak": {"eV": 77, "Å²": 29.7}, "BEB_rate_coefficient_for_Maxwellian_electrons_m³_per_s": {"kT = 2 eV": {"value": 6.8e-16, "with_the_methods'_highest_and_lowest_ionisation_energies": [6.8e-16, 8.4e-16]}, "kT = 3 eV": {"value": 5.1e-15, "with_the_methods'_highest_and_lowest_ionisation_energies": [5.1e-15, 5.7e-15]}, "kT = 5 eV": {"value": 3.4e-14, "with_the_methods'_highest_and_lowest_ionisation_energies": [3.4e-14, 3.6e-14]}, "kT = 10 eV": {"value": 1.9e-13, "with_the_methods'_highest_and_lowest_ionisation_energies": [1.9e-13, 1.9e-13]}}, "on_G₀W₀'s_levels": {"G₀W₀_levels_[binding_eV,kinetic_eV,electrons,make-up]": [[8.2, 46.7, 2, "85% N 2p"], [8.7, 45.2, 2, "90% N 2p"], [10.8, 36.7, 2, "49% N 2p, 25% C 2p"], [11.4, 38.2, 4, "66% C 2p, 20% H 1s"], [12.1, 33.7, 4, "60% C 2p, 26% H 1s"], [12.4, 39.1, 2, "43% C 2p, 28% N 2p"], [12.7, 37.7, 2, "42% C 2p, 27% H 1s"], [13.0, 29.1, 4, "56% C 2p, 42% H 1s"], [13.3, 31.5, 4, "50% C 2p, 36% H 1s"], [13.8, 27.3, 4, "56% C 2p, 33% H 1s"], [14.4, 30.8, 4, "46% C 2p, 29% H 1s"], [14.9, 34.2, 2, "43% C 2p, 27% N 2p"], [15.2, 27.4, 4, "64% C 2p, 25% H 1s"], [15.4, 32.3, 4, "43% C 2p, 25% N 2p"], [16.2, 32.5, 2, "45% C 2p, 24% N 2p"], [16.8, 33.8, 2, "40% N 2p, 25% C 2p"], [17.3, 36.8, 2, "56% N 2p"], [18.6, 38.7, 4, "28% N 2p, 22% H 1s"], [22.2, 35.4, 8, "47% C 2s, 33% H 1s"], [24.1, 42.8, 4, "34% C 2s, 21% N 2s"], [26.3, 49.6, 2, "53% N 2s, 23% H 1s"], [27.1, 44.5, 2, "34% C 2s, 32% N 2s"], [27.7, 44.6, 2, "41% N 2s, 24% C 2s"], [185.8, 296.1, 2, "99% B 1s", "DFT's"], [279.4, 435.5, 16, "99% C 1s", "DFT's"], [391.0, 601.3, 6, "100% N 1s", "DFT's"]], "BEB_cross_section_Å²": {"10 eV": 0.502, "12 eV": 1.34, "15 eV": 4.51, "20 eV": 12.0, "30 eV": 22.9, "50 eV": 31.8, "70 eV": 33.6, "100 eV": 32.7, "200 eV": 25.8, "500 eV": 15.1, "1000 eV": 9.12}, "its_peak": {"eV": 74, "Å²": 33.7}, "BEB_rate_coefficient_for_Maxwellian_electrons_m³_per_s": {"kT = 2 eV": 8.9e-16, "kT = 3 eV": 6.8e-15, "kT = 5 eV": 4.4e-14, "kT = 10 eV": 2.3e-13}, "agreement": "Its first level, at 8.20 eV, is 3% above ωB97M-V's vertical ionisation energy. Its peak is 13% above that on Hartree–Fock's levels, and its rate at kT = 3 eV is 32% above theirs."}, "in_ωB97M-V": {"dipole_moment_D": 0.2, "mean_polarisability_Å³": 20.9}, "atoms_in_ωB97X-D3(BJ)_Å": "B 0.000 0.000 0.000; N 0.849 1.007 0.571; H 1.495 0.842 1.319; H 0.890 1.940 0.202; C -2.204 0.616 -3.077; C -1.743 -0.336 -1.964; C -1.221 -1.629 -2.617; C -2.945 -0.641 -1.054; N -0.685 0.348 -1.216; H -1.366 0.859 -3.752; H -2.589 1.554 -2.647; H -3.003 0.159 -3.680; H -2.007 -2.115 -3.218; H -0.875 -2.359 -1.869; H -0.368 -1.403 -3.275; H -3.749 -1.135 -1.623; H -3.340 0.293 -0.627; H -2.664 -1.296 -0.217; H -0.373 1.193 -1.664; C -0.306 -3.206 2.064; C 0.302 -1.808 1.893; C 1.835 -1.934 1.922; C -0.186 -0.916 3.046; N -0.163 -1.288 0.603; H 0.004 -3.657 3.019; H 0.022 -3.875 1.251; H -1.407 -3.154 2.050; H 2.177 -2.585 1.102; H 2.179 -2.365 2.877; H 2.329 -0.959 1.797; H 0.146 -1.316 4.017; H -1.286 -0.867 3.044; H 0.190 0.112 2.949; H -0.653 -1.976 0.062", "run_times": ["ωB97X-D3(BJ) relaxations of a neutral species, with its vibrations, and its single points in four functionals and with spin–orbit coupling, and its ions at that structure, its Hartree–Fock orbitals and its dipole in small fields, in PySCF (34 atoms): 1,525 s on 16 vCPUs (Intel Xeon).", "ωB97X-D3(BJ) single points of a neutral and its cation, with the neutral's Hartree–Fock orbitals and G0W0 levels, in PySCF (34 atoms): 403 s on 16 vCPUs (AMD EPYC)."]}